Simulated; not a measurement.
{"what": "the Hf 4f, Ti 2p and O 1s XPS lines at a defect", "defect": "H in place of O", "place": "2.1 Å from the electrode's outer plane at interface 1", "stack": "amorphous HfO₂ and amorphous SiO₂ between TiN(001) electrodes with 1.7 more O per nm²", "series": ["XPS lines: Impurities in place of O at interface 1, in a stack of amorphous HfO₂ and amorphous SiO₂ between TiN(001) electrodes with 1.7 more O per nm², by the element"], "model": "The clean cell has 311 atoms and an area of 116 Å², with sides of 10.8 and 10.8 Å. It repeats the electrode and the oxide with no vacuum, so it's a shorted capacitor with two interfaces, whose outer planes of metal are 23.0 Å apart. The amorphous HfO₂ lies at interface 1 and reaches 12.2 Å from it, and the amorphous SiO₂ at interface 2. The electrode is 5 atomic planes of rock-salt TiN(001). It has r²SCAN's lattice. The oxide has 2 O atoms beyond its formula for each interface. So thin a glass lies partly in layers along the electrodes. The clean stack has fields of its own, which a charged defect feels: its bands fall towards the boundary between the oxides from both sides, by about 1.2 eV through the SiO₂. The learned potential PET-MAD melted the oxide and cooled it over 19 ps to its bulk's density, with springs that kept the electrode whole, the silica fully bonded and the layers from mixing. r²SCAN took the lowest of 3 such stacks, tried 56 local disturbances on it (none of the last round lowered it by over 0.06 eV), and relaxed its atoms and period. It is one model, and a real interface has many structures. A barrier comes from a straight line through the oxide's inner potentials, extended towards the metal, though in a glass they can bend. ", "method": "XPS binding energies by ΔSCF in VASP 6.6.1, with plane waves to 420 eV and PAW potentials, in the meta-GGA r²SCAN, the meta-GGA LAK and the GGA PBEsol, each self-consistent. A binding energy is the total energy with one core electron taken from one atom, less the ground state's, with the atoms held. The valence electrons relax about the hole. The hole is spherical and has no spin, and the other core electrons are frozen, so there are no multiplets, spin–orbit splittings, satellites or widths. The structures were relaxed beforehand in our DFT code's r²SCAN. The runs have the one k-point (¼, ¼, 0), 0.2 eV of Gaussian smearing and no spin. The electron goes to the Fermi level, so the cell stays neutral. The hole's periodic images are removed by this study's own model of a Gaussian charge between grounded plates, with the oxide's calculated optical permittivity. The metal's electrons screen the hole, partly on its own atom, whose gain is counted in the bands within about 1 eV of the Fermi level. Holes are made only in the metal and within about 5.5 Å of it, since in so small a cell a further one and its images can pull the oxide's conduction band down to the Fermi level. The defect has the lowest form that a search found near its site, from starts that were built by rule or proposed by learned potentials. It's named as it was built, and its bonds show what it became. Only a few of the added and near atoms have a hole. Most near ones were picked for a bond to an added atom or for the largest change of their potential in our DFT code, so they aren't typical. The Fermi level sets its charge. Its own images are removed by that model too, with the static permittivity and a charge that is fitted to the far atoms' levels. The PAW files are H, Hf_sv_GW, N, O, Si_GW and Ti_sv. Where mixing didn't settle, a run went on by direct minimisation, and any error from FEXCP is that first try's.", "known_errors": "Against measurements, this study's HSE06 values (r²SCAN's at metals) were off on average by 0.32 eV (28.4%) in 55 shifts of atoms at interfaces or defects (with the right sign in 50 of the 51 of 0.3 eV or more), 0.33 eV (12.1%) in 16 shifts between layers (with the right sign in 16 of the 16 of 0.3 eV or more) and 0.42 eV (42% of a typical shift of 1 eV) in 38 lines counted from another element's or from a metal's Fermi level. Our marks are 25% with nine right signs in ten for each of the first two groups, and 0.5 eV for the third. By those, the first misses. Without GeO₂'s values, whose miss led us to change Ge's PAW file, the first group was 0.29 eV (26.6%) off, and the first misses. 49 more measured values have no calculated one. A measured peak's assignment to a bonding is itself often inferred, and some were measured on another shell, as Ga's and Ge's 3d. Of the shifts in the first two groups, O's 12 were 0.50 eV (32.1%) off. As a test of the frozen core, HSE06's shifts between gas molecules were set against all-electron ΔSCF in PySCF: Hf 4f was, on average over 3 shifts, 0.29 eV (21%) too large; Ti 2p was, in one shift, 0.29 eV (7%) too large; O 1s was, on average over 15 shifts, 0.02 eV (1%) off. The oxide's binding energies include this model's interface dipole, and are probably too high: against 18 measurements, such stacks' barriers for electrons in our DFT code's HSE06 were 0.8 eV off on average (25%) with oxidised interfaces and 1.3 eV (42%) with stoichiometric ones, mostly too low. In r²SCAN, in two stacks on Ru, a 4 × 4 mesh of k-points lowered the metal's line by 0.12 to 0.13 eV, which can be most of a metal atom's shift, and six of the oxide's by up to 0.06 eV (6% of a shift of 1 eV). In four stacks, twice the area moved eight of the oxide's lines by −0.07 to +0.12 eV. It raised most those whose hole draws part of an electron into the oxide, as happens where the barrier is low. ", "notes": ["The clean stack has fields of its own, which a charged defect feels: its bands fall towards the boundary between the oxides from both sides, by about 1.2 eV through the SiO₂. ", "No value is given where the hole and its periodic images pull an empty level of the oxide down to the Fermi level, and so draw electrons from the metal, which sudden photoemission need not do. That is so in r²SCAN, LAK and PBEsol for Hf132 in the clean stack, Hf195 in the clean stack, Hf230 in the clean stack and Hf132 with the defect, and in LAK and PBEsol for O180 with the defect."], "conventions": "A shift is positive where the binding energy is higher, and counts from a layer's mean line in the clean stack: Hf 4f and O 1s from that of the amorphous HfO₂ and Ti 2p from that of the electrode. A mean line is that of the layer's regular inner atoms, with their mean initial state and the mean screening of up to three of them. In the oxide they are those 3 to 5.5 Å from the metal, which screens them more than it would a thick film, and so unevenly that this zero is uncertain by a few tenths of an eV. A shift's initial-state part is that of the core's Kohn–Sham level in the ground state, and its final-state part is the rest, which comes from how the hole is screened. Each binding energy is calculated as a difference from the same line in a gas, and put on an absolute scale by the measured Ti 2p₃/₂ at 465.4 eV in TiCl₄ (as given in Kahk, Faraday Discuss., 236, 364, 2022) and O 1s at 539.9 eV in H₂O (as given in Huang, J. Chem. Theory Comput., 20, 7990, 2024). A shift uses no measured value. Bader charges are our DFT code's, in r²SCAN, without the hole. Atoms keep their numbers in the clean stack. A depth counts from the plane that divides two layers, which an interface's own atoms can lie on either side of. Added atoms follow the last. A change is an atom's binding energy with the defect, less its own in the clean stack. Places in Å count from the defect's centre, with z across the layers.", "mean_lines_of_the_clean_stack": [{"line": "Ti 2p", "layer": "electrode", "inner_atoms": 13, "of_which_a_hole_counts_in_the_mean": 1, "shift_eV": "the zero", "Ti 2p₃/₂ binding energy from the Fermi level, eV": {"r²SCAN": 455.13, "LAK": 455.0, "PBEsol": 455.57}, "standard_deviation_of_their_initial_state_shifts_in_PBEsol_eV": 0.04}, {"line": "Hf 4f", "layer": "amorphous HfO₂", "inner_atoms": 5, "of_which_a_hole_counts_in_the_mean": 0, "shift_eV": "the zero", "standard_deviation_of_their_initial_state_shifts_in_PBEsol_eV": 0.24}, {"line": "O 1s", "layer": "amorphous HfO₂", "inner_atoms": 14, "of_which_a_hole_counts_in_the_mean": 3, "shift_eV": "the zero", "O 1s binding energy from the Fermi level, eV": {"r²SCAN": 531.36, "LAK": 531.4, "PBEsol": 531.33}, "standard_deviation_of_their_initial_state_shifts_in_PBEsol_eV": 0.29, "part of the line that is screening by the other layers, in the continuum model, eV": -0.28}, {"line": "O 1s", "layer": "amorphous SiO₂", "inner_atoms": 12, "of_which_a_hole_counts_in_the_mean": 3, "shift_eV": {"r²SCAN": 1.3, "LAK": 1.36, "PBEsol": 1.25}, "O 1s binding energy from the Fermi level, eV": {"r²SCAN": 532.67, "LAK": 532.76, "PBEsol": 532.59}, "standard_deviation_of_their_initial_state_shifts_in_PBEsol_eV": 0.3, "part of the line that is screening by the other layers, in the continuum model, eV": -0.7}], "the_same_atoms_in_the_clean_stack": [{"atom": "Hf132", "place": "3.6 Å into the amorphous HfO₂ from the electrode's outer plane at interface 1", "bonds_angstrom": {"O181": 1.949, "O158": 2.057, "O160": 2.108, "O183": 2.156, "O180": 2.186, "O232": 2.338}, "bader_charge": 2.69}, {"atom": "Ti110", "place": "in the electrode's outer plane at interface 1", "bonds_angstrom": {"N105": 2.072, "O181": 2.083, "N80": 2.086, "N107": 2.104, "N120": 2.125, "N108": 2.156}, "bader_charge": 1.95, "Ti 2p shift, eV": {"r²SCAN": 0.35, "LAK": 0.38, "PBEsol": 0.28}, "parts_of_PBEsol's_shift_eV": {"initial_state": 0.32, "final_state": -0.04}, "Ti 2p₃/₂ binding energy from the Fermi level, eV": {"r²SCAN": 455.48, "LAK": 455.38, "PBEsol": 455.85}}, {"atom": "O180", "place": "4.3 Å into the amorphous HfO₂ from the electrode's outer plane at interface 1", "bonds_angstrom": {"Hf149": 2.07, "Hf195": 2.102, "Hf132": 2.186}, "bond_angles_degrees": [106, 115, 139], "bader_charge": -1.34, "O 1s shift, eV": {"r²SCAN": 0.06, "LAK": 0.08, "PBEsol": 0.06}, "parts_of_PBEsol's_shift_eV": {"initial_state": 0.06, "final_state": 0.0}, "O 1s binding energy from the Fermi level, eV": {"r²SCAN": 531.43, "LAK": 531.49, "PBEsol": 531.39}, "its_gain_of_electrons_with_the_hole_in_r²SCAN": 0.0}], "with_the_defect": [{"place": "2.1 Å into the amorphous HfO₂ from the electrode's outer plane at interface 1", "new_bonds_angstrom": {"Ti110–H312": 2.22, "Hf132–H312": 1.99, "Hf174–H312": 2.12}, "atoms_with_a_hole": [{"atom": "Hf132", "which": "bonded to the added H", "place": "3.6 Å into the amorphous HfO₂ from the electrode's outer plane at interface 1", "bonds_angstrom": {"H312": 1.994, "O158": 2.01, "O183": 2.086, "O160": 2.092, "O180": 2.126, "O232": 2.308}, "bader_charge": 2.63}, {"atom": "Ti110", "which": "bonded to the added H", "place": "in the electrode's outer plane at interface 1", "bonds_angstrom": {"N80": 2.0, "N105": 2.067, "N107": 2.097, "N120": 2.115, "N108": 2.144, "H312": 2.223}, "bader_charge": 1.84, "Ti 2p shift, eV": {"r²SCAN": 0.05, "LAK": 0.05, "PBEsol": 0.0}, "parts_of_PBEsol's_shift_eV": {"initial_state": 0.03, "final_state": -0.03}, "Ti 2p₃/₂ binding energy from the Fermi level, eV": {"r²SCAN": 455.18, "LAK": 455.06, "PBEsol": 455.58}, "change_eV": {"r²SCAN": -0.3, "LAK": -0.32, "PBEsol": -0.28}, "parts_of_PBEsol's_change_eV": {"initial_state": -0.28, "final_state": 0.0}}, {"atom": "O180", "which": "2.7 Å from the defect's centre", "place": "4.3 Å into the amorphous HfO₂ from the electrode's outer plane at interface 1", "bonds_angstrom": {"Hf149": 2.107, "Hf195": 2.117, "Hf132": 2.126}, "bond_angles_degrees": [105, 113, 142], "bader_charge": -1.34, "O 1s shift, eV": {"r²SCAN": 0.18}, "O 1s binding energy from the Fermi level, eV": {"r²SCAN": 531.55}, "its_gain_of_electrons_with_the_hole_in_r²SCAN": 0.0, "change_eV": {"r²SCAN": 0.12}}], "near_atoms_angstrom": {"H312": [0.0, 0.0, 0.0], "Hf132": [1.29, -0.02, 1.52], "Hf174": [-2.1, -0.3, 0.15], "Ti110": [0.12, 0.25, -2.2], "O309": [-1.97, 1.78, 0.05], "O180": [0.16, 1.66, 2.15], "O214": [-1.59, -2.28, -0.05], "N108": [-1.97, -0.17, -2.01], "O232": [2.54, -1.25, 0.02], "N107": [0.48, -1.82, -2.14], "O162": [-2.03, -0.44, 2.27], "N105": [2.14, 0.68, -2.12], "O160": [1.26, -2.04, 2.07], "N120": [-0.32, 2.32, -2.15], "O219": [1.75, 2.8, -0.07], "Ti118": [-1.6, -2.28, -2.12], "Ti109": [2.48, -1.37, -2.13]}, "PBEsol's initial-state changes of the near atoms' lines, with no hole, eV": {"Hf132 4f": 0.49, "Hf174 4f": 0.07, "Ti110 2p": -0.28, "O309 1s": 0.12, "O180 1s": 0.23, "O214 1s": 0.16, "N108 1s": 0.14, "O232 1s": 0.19, "N107 1s": 0.1, "O162 1s": 0.08, "N105 1s": 0.08, "O160 1s": 0.15, "N120 1s": 0.05, "O219 1s": 0.06, "Ti118 2p": 0.0, "Ti109 2p": 0.01}}], "median minutes for one hole on 32 CPUs, with each functional starting from the last one's orbitals": {"PBEsol": 25.0, "r²SCAN": 14.5, "LAK": 15.5}, "run_times": ["single points of the ground state in VASP, in PBEsol, then r²SCAN, then LAK, 2 runs (311 atoms): 2,135 to 4,256 s each on 32 vCPUs (AMD EPYC).", "single points with a core hole in VASP, in PBEsol, then r²SCAN, then LAK, 14 runs (311 atoms): 1,984 to 17,104 s each on 32 vCPUs (AMD EPYC, Intel Xeon)."]}